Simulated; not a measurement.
{"formula": "BiOBr", "space_group": "P4/nmm", "property": "the optical frequencies, with the atoms that move in each", "method": {"name": "lattice dynamics at Γ, starting from the crystal as relaxed in PBE+D3", "program": "our DFT code", "run_in": "PBE+D3", "as_run": ["Our DFT code calculated the vibrations at Γ by perturbation theory in PBE+D3, for the relaxed crystal."], "in_general": "The harmonic frequencies at the zone centre of the primitive cell are calculated in the ground state's own method and magnetic order, for a metal or an insulator. They leave out the longitudinal shift, anharmonicity and the rest of the zone, so they can't show that a crystal is stable. Against 15 or more crystals' measurements, r²SCAN's and HSE06's highest frequency was typically 2 or 3% off, more if soft. Our DFT code gives the force constants, or VASP the forces on displaced atoms, from which our own scripts take them. The scripts impose the crystal's symmetry and the acoustic sum rule, and find the modes."}, "notes": ["Our DFT code calculated the vibrations at Γ by perturbation theory in PBE+D3, for the relaxed crystal."], "structure": {"origin_choice": 2, "cell": {"a": 3.935, "c": 8.141}, "sites": [["Bi", "2c", 0.25, 0.25, 0.155], ["O", "2a", 0.75, 0.25, 0], ["Br", "2c", 0.25, 0.25, 0.6547]], "relaxed_in": "PBE+D3", "starting_structure": "a measured one from the Crystallography Open Database"}, "values": {"lowest_optical_vibration_at_Γ_in_cm⁻¹": 63, "highest_vibration_at_Γ_without_the_longitudinal_shift_in_cm⁻¹": 451}, "notes_on_the_results": {"notes": ["Optical vibrations at Γ in cm⁻¹, each with the element that has the largest share of its kinetic energy: 63 (×2, 71% Br), 66 (×2, 100% Bi), 89 (×2, 100% Br), 101 (73% Br), 112 (81% Br), 160 (81% Bi), 266 (×2, 94% O), 370 (100% O), 423 (×2, 100% O), 451 (95% O). In a polar crystal these are the transverse frequencies.", "Each element's frequency in cm⁻¹, if one of its atoms moved in every primitive cell, all in step, with the other atoms held, as a root mean square over sites and directions: Bi 92, O 370 and Br 91. That leaves out the forces between an atom and its own copies, the nearest 3.9 Å away, so an atom that moved alone could be far faster. The root mean square of all the frequencies at Γ, with the three acoustic ones as zero, is 226 cm⁻¹."]}, "run_times": {"this_calculation": ["Our DFT code, PBE+D3 DFPT Γ-point phonons with their ground state (6 atoms, 128 k-points): 29 s on 4 vCPUs (AMD EPYC)."]}}